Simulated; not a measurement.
{"formula": "Cu2Zn3Al", "space_group": "Fddd", "property": "plasma frequency and Fermi velocity", "method": {"name": "r²SCAN", "program": "The DFT code and BoltzTraP2 26.3.1", "known_error": "In our tests on 28 metals, its plasma frequencies missed the measured ones by 13% in the median and were mostly too high, most of all in the magnets Fe and FeSn, at 1.7 and 2.6 times the measured."}, "notes": ["BoltzTraP2 interpolated the bands from 4450 irreducible k-points. The sums over the Fermi surface are at 300 K, without spin–orbit coupling. The plasma frequency is Drude's, unscreened. All electrons are taken to have one mean free path λ, which isn't calculated. Correlations that make electrons heavier are left out."], "structure": {"origin_choice": 2, "cell": {"a": 5.334, "b": 7.492, "c": 15.702}, "sites": [["Cu", "16g", 0.125, 0.125, 0.4586], ["Zn", "8a", 0.125, 0.125, 0.125], ["Zn", "16g", 0.125, 0.125, 0.2913], ["Al", "8b", 0.125, 0.125, 0.625]], "relaxed_in": "r²SCAN", "starting_structure": "a calculated one from the Alexandria database"}, "values": {"plasma_frequency_eV": 7.76, "rms_fermi_velocity_1e5_m_per_s": 10.5, "resistivity_times_mean_free_path_1e-16_ohm_m2": 9.55, "lowest_plasma_frequency_eV": 7.24, "highest_plasma_frequency_eV": 8.1, "resistivity_times_mean_free_path_along_best_axis_1e-16_ohm_m2": 8.76, "resistivity_times_mean_free_path_along_worst_axis_1e-16_ohm_m2": 11.0}, "ground_state": {"method": "r²SCAN", "program": "dft", "energy_above_hull_meV_per_atom": 73, "magnetic_order": "none"}, "notes_on_the_results": {"notes": ["The plasma frequency is 8.10 eV along a, 7.91 along b and 7.24 along c, with a root mean square of 7.76. On their own k-mesh, these sums have 0.27 states per eV and atom at the Fermi level.", "The resistivity times λ is 8.76 × 10⁻¹⁶ Ω m² along a, 9.18 along b and 11.0 along c, with a harmonic mean of 9.55."]}, "run_times": {"this_property": ["r²SCAN single point with band energies, 13 runs (12 atoms, 288 k-points): from 10 s (bands at 90 k-points) to 29 s (bands at 1,113 k-points) on 16 vCPUs, summing to 4.1 min.", "BoltzTraP2, band interpolation and Boltzmann transport, 4 runs (12 atoms): from 15 s (9 bands, 560 irreducible k-points) to 25 s (10 bands, 1,513 irreducible k-points) on 4 vCPUs (AMD EPYC), summing to 77 s.", "BoltzTraP2, band interpolation and Boltzmann transport (12 atoms, 10 bands, 4,450 irreducible k-points): 64 s on 32 vCPUs (AMD EPYC).", "Together these used 1.7 vCPU-hours."]}}